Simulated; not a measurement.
{"formula": "CrV2Se4S2", "space_group": "P3m1", "property": "plasma frequency and Fermi velocity", "method": {"name": "r²SCAN+rVV10", "program": "The DFT code and BoltzTraP2 26.3.1", "known_error": "In our tests on 28 metals, its plasma frequencies missed the measured ones by 13% in the median and were mostly too high, most of all in the magnets Fe and FeSn, at 1.7 and 2.6 times the measured."}, "notes": ["BoltzTraP2 interpolated the bands from 355 irreducible k-points. The sums over the Fermi surface are at 300 K, without spin–orbit coupling. The plasma frequency is Drude's, unscreened. All electrons are taken to have one mean free path λ, which isn't calculated. Correlations that make electrons heavier are left out.", "These are the figures of the magnetic order that is given, and can change much with that order.", "The remaining notes are on the crystal's structure and ground state.", "Without a U, r²SCAN+rVV10 can turn an insulating sulfide or selenide with moments into a metal, as r²SCAN did GaV₄S₈ in our tests, though most such metals had no gap in HSE06 either.", "r²SCAN+rVV10 can give a metal moments that are too large, or that the real one lacks, and can choose the wrong order."], "caution": "Some of these results are doubtful; see the notes after them.", "structure": {"cell": {"a": 3.299, "c": 19.284}, "sites": [["Cr", "1a", 0, 0, 0], ["V", "1a", 0, 0, 0.3472], ["V", "1b", "1/3", "2/3", 0.6808], ["Se", "1a", 0, 0, 0.5985], ["Se", "1a", 0, 0, 0.7633], ["Se", "1b", "1/3", "2/3", 0.2647], ["Se", "1b", "1/3", "2/3", 0.4296], ["S", "1b", "1/3", "2/3", 0.0736], ["S", "1b", "1/3", "2/3", 0.9262]], "relaxed_in": "r²SCAN+rVV10", "starting_structure": "a calculated one from the Alexandria database"}, "values": {"plasma_frequency_eV": 1.32, "rms_fermi_velocity_1e5_m_per_s": 2.26, "resistivity_times_mean_free_path_1e-16_ohm_m2": 75.6, "lowest_plasma_frequency_eV": 0.11, "highest_plasma_frequency_eV": 1.61, "resistivity_times_mean_free_path_along_best_axis_1e-16_ohm_m2": 50.6, "resistivity_times_mean_free_path_along_worst_axis_1e-16_ohm_m2": null, "spin_polarisation_of_current_percent": 90}, "ground_state": {"method": "r²SCAN+rVV10", "program": "dft", "energy_above_hull_meV_per_atom": 133, "magnetic_order": "ferrimagnetic", "kind_of_order_is_decided_in_this_method": false}, "notes_on_the_results": {"notes": ["The plasma frequency is 1.61 eV in the ab plane and 0.11 along c, with a root mean square of 1.32.", "The resistivity times λ is 50.6 × 10⁻¹⁶ Ω m² in the ab plane and 6300 along c, with a harmonic mean of 75.6. A product of over 999 isn't given as a value, since it is only rough, and the k-mesh's noise can make it far too low.", "The mean plasma frequency is 1.28 eV for the majority spin and 0.30 eV for the minority spin, which add in squares. In these sums the two spins have 0.23 and 0.03 states per eV and atom, with root-mean-square velocities of 2.36 and 1.45 × 10⁵ m/s. With one relaxation time, the current's spin polarisation is 90%, in favour of the majority spin.", "A plasma frequency under 0.2 eV may be mostly the k-mesh's noise.", "The remaining notes are on the crystal's structure and ground state.", "The magnetic order is undecided, since the lowest states are too close to rank with confidence.", "The Cr and V ions lie on a symmetry axis and, by a rough count from the net moment, may have their d level partly filled, and no run started from a Jahn–Teller distortion that alternates from ion to ion. So r²SCAN+rVV10 could have missed a gap that needs such a distortion, or an order of the orbitals or charges."]}, "run_times": {"this_property": ["r²SCAN+rVV10 single point with band energies, 5 runs (9 atoms, 450 k-points, spin-polarised): from 22 s (bands at 54 k-points) to 57 s (bands at 355 k-points) on 16 vCPUs (AMD EPYC), summing to 3.7 min.", "BoltzTraP2, band interpolation and Boltzmann transport, 3 runs (9 atoms, 10 bands): from 4 s (54 irreducible k-points) to 4 s (355 irreducible k-points) on 4 vCPUs (AMD EPYC), summing to 12 s.", "Together these used 60 vCPU-minutes."]}}